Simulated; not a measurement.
{"formula": "MgNi2O3", "space_group": "Immm", "property": "surface energy and band edges", "of": {"face": "(1 0 1)", "termination": "NiO, with MgO at 0.94 Å beneath it as cut"}, "method": {"name": "r²SCAN+U (U = 2.4 eV on Ni) on a slab, with HSE06 for the band edges that are marked so", "program": "dft", "known_error": "Magnets with a gap are untested, and on ten faces of other crystals ionisation energies were on average 0.8 eV too low in r²SCAN and 0.4 eV off in HSE06, and up to 1.7 and 1.1 too low. No slab in those tests had a U."}, "notes": ["The slab was started in the crystal's magnetic order, and no other was tried at the face.", "The band edges are the crystal's own, and leave out the face's states in the gap.", "The moments are sizes, for each element's outermost atoms, however deep those lie. Each is within a sphere whose radius is about 0.4 of its atom's shortest bond, so a change in that bond at the face changes the value by that alone.", "The cut breaks 20.5 Ni–O (2.09 to 2.10 Å) and 10.2 Mg–O (2.09 Å) bonds per nm², for the two new faces together.", "With a U, the d or f electrons at a face may have several states, and no other was sought.", "The slab is bare and stoichiometric. A learned potential (PET-OMat) chose its cut and starting positions, from which r²SCAN+U relaxed it, with its middle held. A reconstruction may have been missed.", "The remaining notes are on the crystal's structure and ground state.", "In our tests on oxides of divalent Mn or Ni, the gap in r²SCAN with a U was mostly too narrow, by up to 1.8 eV.", "r²SCAN+U can choose the wrong magnetic order, or give one to a crystal that really has none."], "values": {"surface_energy_J_per_m2": 1.83, "ionisation_energy_eV": 5.58, "electron_affinity_eV": 1.86, "ionisation_energy_hse06_eV": 6.05, "electron_affinity_hse06_eV": 1.2, "gap_at_face_eV": 2.87, "empty_surface_states_below_conduction_bottom_eV": 0.85, "tensile_surface_stress_averaged_over_directions_N_per_m": 1.9, "outer_atoms_move_out_from_slab_middle_A": {"Ni": -0.08, "O": -0.03}, "moment_within_spheres_of_topmost_atoms_μB": {"Ni": 1.59}, "their_moment_within_spheres_in_the_crystal_μB": {"Ni": 1.67}}, "structure": {"cell": {"a": 2.97, "b": 4.188, "c": 8.854}, "sites": [["Mg", "2a", 0, 0, 0], ["Ni", "4i", 0, 0, 0.3326], ["O", "2d", 0.5, 0, 0.5], ["O", "4j", 0.5, 0, 0.166]], "relaxed_in": "r²SCAN+U (U = 2.4 eV on Ni)", "starting_structure": "a calculated one from the Open Quantum Materials Database", "slab": {"atoms": 72, "thickness_A": 16.9, "surface_cell": {"a": 5.12, "b": 7.83, "gamma": 102.5}}}, "ground_state": {"method": "r²SCAN+U", "program": "dft", "energy_above_hull_meV_per_atom": 3, "magnetic_order": "antiferromagnetic"}, "run_times": {"this_property": ["The learned potential PET-OMat, first guess at the structure, which DFT may not use (12 atoms): 10 s on 4 vCPUs (AMD EPYC).", "The learned potential PET-OMat, screening and relaxations of candidate slabs, 3 runs (at most 96 atoms): from 23 s (1 face) to 2.4 min (14 faces) on 16 vCPUs, summing to 3.5 min.", "r²SCAN+U relaxation in a fixed cell, 6 runs (spin-polarised, cell with vacuum): from 30 s to 58 s (both of those: 60 atoms, 6 k-points, 4 steps) on 16 vCPUs, summing to 4.3 min.", "r²SCAN+U single point, 2 runs (spin-polarised): 13 s (12 atoms, 108 k-points) and 3.7 min (60 atoms, 14 k-points, cell with vacuum) on 4 vCPUs.", "r²SCAN+U single point, 8 runs (spin-polarised, cell with vacuum): from 15 s (60 atoms, 5 k-points) to 87 s (96 atoms, 14 k-points) on 16 vCPUs, summing to 5.3 min.", "r²SCAN+U single point, 2 runs (12 atoms, spin-polarised): 16 s (144 k-points) and 37 s (168 k-points) on 4 vCPUs (Intel Xeon).", "r²SCAN+U single point with band energies, 3 runs (spin-polarised, cell with vacuum): from 97 s (72 atoms, 12 k-points, bands at 29 k-points) to 3.0 min (96 atoms, 14 k-points, bands at 27 k-points) on 16 vCPUs (AMD EPYC), summing to 6.7 min.", "r²SCAN+U single point with band energies, 2 runs (12 atoms, bands at 1 k-point, spin-polarised): 9 s (54 k-points) and 12 s (100 k-points) on 4 vCPUs (AMD EPYC).", "HSE06 single point with band energies (12 atoms, 54 k-points, bands at 7 k-points, spin-polarised): 16 s on 16 vCPUs (AMD EPYC).", "HSE06 single point, 3 runs (spin-polarised, cell with vacuum): from 2.1 min (60 atoms, 4 k-points) to 2.9 min (60 atoms, 5 k-points) on 16 vCPUs (AMD EPYC), summing to 7.6 min.", "Together these used 7.8 vCPU-hours.", "These runs were for 3 cuts of its faces together."]}}